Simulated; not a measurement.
{"formula": "YHgTl", "space_group": "P-3m1", "property": "plasma frequency and Fermi velocity", "method": {"name": "r²SCAN", "program": "The DFT code and BoltzTraP2 26.3.1", "known_error": "In our tests on 28 metals, its plasma frequencies missed the measured ones by 13% in the median and were mostly too high, most of all in the magnets Fe and FeSn, at 1.7 and 2.6 times the measured."}, "notes": ["BoltzTraP2 interpolated the bands from 3082 irreducible k-points. The sums over the Fermi surface are at 300 K, without spin–orbit coupling. The plasma frequency is Drude's, unscreened. All electrons are taken to have one mean free path λ, which isn't calculated. Correlations that make electrons heavier are left out."], "structure": {"cell": {"a": 4.831, "c": 7.65}, "sites": [["Y", "2c", 0, 0, 0.2321], ["Hg", "2d", "1/3", "2/3", 0.0265], ["Tl", "2d", "1/3", "2/3", 0.433]], "relaxed_in": "r²SCAN", "starting_structure": "a calculated one, made by putting other elements into a structure from the Materials Project or the Crystallography Open Database and relaxing it with the learned potential PET-OMat"}, "values": {"plasma_frequency_eV": 2.03, "rms_fermi_velocity_1e5_m_per_s": 4.93, "resistivity_times_mean_free_path_1e-16_ohm_m2": 61.2, "lowest_plasma_frequency_eV": 1.8, "highest_plasma_frequency_eV": 2.14, "resistivity_times_mean_free_path_along_best_axis_1e-16_ohm_m2": 55.9, "resistivity_times_mean_free_path_along_worst_axis_1e-16_ohm_m2": 75.6}, "ground_state": {"method": "r²SCAN", "program": "dft", "energy_above_hull_meV_per_atom": 14, "magnetic_order": "none"}, "notes_on_the_results": {"notes": ["The plasma frequency is 2.14 eV in the ab plane and 1.80 along c, with a root mean square of 2.03. On their own k-mesh, these sums have 0.17 states per eV and atom at the Fermi level.", "The resistivity times λ is 55.9 × 10⁻¹⁶ Ω m² in the ab plane and 75.6 along c, with a harmonic mean of 61.2."]}, "run_times": {"this_property": ["r²SCAN single point with band energies, 2 runs (6 atoms, 320 k-points): 6 s (bands at 69 k-points) and 8 s (bands at 173 k-points) on 4 vCPUs (AMD EPYC).", "r²SCAN single point with band energies, 7 runs (6 atoms, 320 k-points): from 8 s (bands at 320 k-points) to 38 s (bands at 3,082 k-points) on 16 vCPUs (Intel Xeon), summing to 2.1 min.", "BoltzTraP2, band interpolation and Boltzmann transport, 5 runs (6 atoms): from 2 s (3 bands, 69 irreducible k-points) to 53 s (5 bands, 3,082 irreducible k-points) on 4 vCPUs (Intel Xeon), summing to 70 s.", "Together these used 40 vCPU-minutes."]}}